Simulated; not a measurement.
{"material": "amorphous Hf₄₄Ba₂₇Si₂₀Al₉ oxide", "nominal_atomic_percent": {"Al": 3.35, "Ba": 10.06, "Hf": 16.39, "O": 62.76, "Si": 7.45}, "how_its_cells_were_made": "The learned potential PET-MAD-S 1.6 cooled 6 melts of about 99 atoms (starting temperature 4400 to 4500 K) at 98 to 99 K/ps, with its pressure corrected to DFT's, to 45% of their starting temperature, and then to 300 K in a few ps. VASP, in r²SCAN+rVV10 without spin, then relaxed each glass's atoms and volume at 0 K. Springs kept the hot anions from pairing. So fast a quench leaves more disorder than a real glass has, and the composition may really crystallise or unmix.", "cell": "Number 6 of 6. One cell's values scatter about the glass's.", "atoms_in_the_cell": {"Al": 4, "Ba": 10, "Hf": 16, "O": 62, "Si": 7}, "structure": {"method": "A learned potential's quench, last relaxed in r²SCAN+rVV10 by our DFT code.", "cubic_cell_side_angstrom": 11.259, "positions_angstrom": {"Al": [[3.56, 3.72, 1.96], [4.33, 4.31, 7.92], [5.86, 1.65, 9.19], [0.64, 3.45, 6.2]], "Ba": [[0.26, 5.06, 3.1], [10.1, 6.49, 7.03], [8.41, 9.47, 9.49], [10.57, 8.1, 0.43], [10.31, 1.05, 2.65], [5.82, 7.37, 7.49], [6.32, 0.47, 4.54], [6.0, 7.1, 0.65], [10.18, 0.71, 6.66], [1.4, 9.4, 4.21]], "Hf": [[5.39, 4.54, 4.9], [2.83, 8.85, 0.44], [7.37, 3.97, 1.89], [2.1, 6.04, 9.81], [8.57, 1.46, 10.62], [2.87, 2.87, 10.08], [1.3, 8.94, 8.15], [8.85, 3.32, 4.67], [5.37, 1.38, 0.94], [2.41, 6.64, 6.09], [2.94, 0.92, 7.52], [0.71, 0.34, 9.87], [11.0, 3.92, 9.53], [3.02, 1.84, 4.41], [4.73, 10.34, 9.57], [2.41, 0.48, 1.61]], "O": [[7.44, 4.96, 0.09], [2.61, 3.48, 3.42], [6.49, 11.12, 1.88], [4.13, 5.36, 6.5], [4.64, 5.75, 3.56], [10.88, 3.07, 4.8], [4.15, 1.07, 2.79], [8.13, 3.41, 6.57], [3.05, 2.41, 0.84], [1.56, 0.75, 3.41], [1.17, 5.1, 5.93], [0.91, 7.95, 6.36], [6.91, 3.62, 3.94], [1.68, 7.26, 0.06], [7.78, 6.93, 9.6], [4.93, 2.48, 10.39], [10.8, 3.41, 7.57], [8.67, 1.37, 4.67], [1.46, 4.28, 10.68], [0.51, 5.67, 8.76], [2.87, 0.74, 9.57], [3.03, 5.37, 1.62], [7.71, 8.9, 0.72], [2.61, 7.23, 8.18], [6.81, 5.98, 5.39], [10.75, 8.55, 8.69], [10.49, 8.13, 3.0], [3.39, 2.87, 8.03], [3.54, 9.91, 7.8], [8.33, 7.92, 4.56], [6.34, 0.37, 10.36], [7.52, 2.22, 8.87], [5.29, 3.41, 1.81], [7.32, 2.19, 0.83], [1.56, 9.69, 10.15], [3.74, 4.9, 9.48], [5.0, 0.75, 8.01], [9.17, 3.48, 2.6], [6.07, 4.19, 7.99], [7.5, 6.0, 2.72], [8.9, 11.16, 0.65], [9.83, 2.85, 10.83], [3.78, 7.84, 2.01], [1.79, 2.06, 6.12], [1.72, 9.85, 1.74], [4.65, 2.71, 5.29], [3.97, 10.89, 0.44], [0.76, 0.81, 0.52], [2.23, 6.71, 3.91], [9.28, 5.47, 4.65], [9.95, 0.4, 9.41], [3.51, 8.4, 5.68], [10.17, 9.89, 4.99], [8.56, 10.03, 2.98], [8.62, 4.58, 8.88], [3.47, 11.18, 5.63], [5.72, 9.71, 6.01], [1.13, 10.98, 7.74], [6.18, 9.43, 8.75], [9.96, 5.68, 10.75], [1.0, 2.26, 9.32], [4.29, 8.51, 10.38]], "Si": [[8.44, 5.59, 10.23], [3.39, 6.46, 2.79], [9.43, 8.96, 3.9], [7.95, 6.34, 4.25], [7.59, 3.64, 8.02], [7.81, 10.28, 1.53], [4.16, 9.78, 6.24]]}}, "density": {"method": "The volume that VASP's r²SCAN+rVV10 gave after the learned potential's quench.", "known_error": "It was 4% from the measured density (root mean square) in 45 oxide glasses and dense films.", "g_per_cm3": 6.43}, "thermal_conductivity": {"method": "Calculated by the harmonic theory of Allen and Feldman, in r²SCAN+rVV10 without spin, by our plane-wave PAW DFT code. That relaxed the cell's atoms again at its volume, to 0.003 eV/Å, and found its force constants by perturbation theory, at 500 eV and Γ. They were interpolated to 4×4×4 wavevectors, with the long-ranged forces of the Born charges. A mode's diffusivity sums its couplings to the others by the heat flux, and we gave that sum's delta function a Gaussian's standard deviation of 1.1 meV, which is four spacings of the lower half of the modes. The modes have Bose–Einstein statistics, and the structure is frozen at every temperature. Anharmonicity, the long free paths of sound waves, any electrons' heat and a film's interfaces are left out.", "known_error": "It usually reads low, and it failed its check on films. For about 55 bulk oxide glasses at room temperature, it gave a median 0.8 of the measured value, and 0.65 to 1.1 for eight in ten. About a quarter of those were measured as diffusivities, which we multiplied by our own heat capacities. For 19 oxide and nitride films the median was 0.8 too, but that range was 0.5 to 1.6, and it predicted the changes between one laboratory's films no better than assuming none. In–Zn and In–Ga–Zn oxides read 0.45 to 0.75, and no oxide of Hf or Zr could be checked. Other temperatures are nearly unchecked, and the cold values can be much lower still, as Si₃N₄'s was at 100 K.", "at_300_k_w_per_m_k": 0.566, "along_x_y_and_z_at_300_k_w_per_m_k": [0.548, 0.602, 0.546], "by_temperature_w_per_m_k": {"100 K": 0.315, "150 K": 0.41, "200 K": 0.479, "250 K": 0.529, "300 K": 0.566, "400 K": 0.612, "500 K": 0.638, "600 K": 0.654}}, "dielectric_response": {"method": "Perturbation theory in r²SCAN+rVV10 by our DFT code, on a shifted 2×2×2 mesh, with the ions' part from the harmonic modes at Γ. One soft mode can dominate that part in a cell.", "known_error": "These weren't themselves checked against measurements. In 356 oxide cells both constants were a median 2% above those of a method in VASP, whose static constant erred by about 25% against measured oxides. That one was 1.6 to 1.8 times too high for five of nine films with much La or Zr, and only 0.4 to 0.6 of the four highest measured constants, those of Nb₂O₅, SrTa₂O₆, LaLuO₃ and a bismuth borate.", "electronic_dielectric_constant": 3.45, "static_dielectric_constant": 14.0, "mean_born_charges_e": {"Al": 2.75, "Ba": 2.78, "Hf": 4.62, "O": -2.19, "Si": 3.32}}, "run_times": ["r²SCAN+rVV10 relaxation, perturbation theory with a field and Allen–Feldman sums in our DFT code (99 atoms): 715 s on 16 vCPUs (AMD EPYC)."]}